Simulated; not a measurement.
{"formula": "TlCuCoCl4", "space_group": "I-4", "property": "effective masses", "method": {"name": "r²SCAN+U+rVV10 without spin–orbit coupling or phonons, as the bare bands' conductivity masses, averaged over each edge's carriers at 300 K", "program": "The DFT code and BoltzTraP2 26.3.1"}, "notes": ["A carrier's mass is the harmonic mean over directions.", "The distance to the next band is the least at one k-point, among the states within 0.1 eV of the edge.", "A density-of-states mass is that of one band with both spins which would hold as many carriers.", "Spin–orbit coupling on its heavy atoms can change the masses markedly.", "The moments are held in their order, which a real crystal may have lost at 300 K. Another order, even of nearly the same energy, can halve or double a heavy mass.", "These masses can depend strongly on the U, and with the same U two codes differed by a quarter in one of our tests. Real carriers in such a crystal may hop as small polarons, which are left out.", "Coordinates of k are in the reciprocal axes of the conventional cell.", "The remaining notes are on the crystal's structure and ground state.", "r²SCAN binds monovalent Cu in halides too weakly against divalent Cu and the metal, by 0.3 to 0.5 eV for each Cu atom in our tests against measurement. So it makes the real CuCl, CuBr and CuI unstable, and halides with less Cu too stable.", "In our tests on five chlorides and bromides, the gap in r²SCAN with a U was up to 1.5 eV too narrow.", "r²SCAN+U+rVV10 can choose the wrong magnetic order, or give one to a crystal that really has none."], "caution": "Some of these results are doubtful; see the notes after them.", "values": {"electron_mass_mₑ": 17, "electron_masses_by_direction_mₑ": {"in the ab plane": 14, "along c": 29}, "electron_density_of_states_mass_mₑ": 14, "effective_density_of_conduction_states_at_300_K_per_cm3": 1.2e+21, "conduction_bottom_at": "near k = (0.66, 0.21, 0.01)", "distance_to_the_next_conduction_band_of_its_spin_eV": 0.0, "distance_to_the_conduction_bottom_of_the_other_spin_eV": 1.66, "hole_mass_mₑ": 8.0, "hole_masses_by_direction_mₑ": {"in the ab plane": 8.7, "along c": 6.9}, "hole_density_of_states_mass_mₑ": 3.9, "effective_density_of_valence_states_at_300_K_per_cm3": 2e+20, "valence_top_at": "zone-boundary point k = (0, 0, 1)", "distance_to_the_next_valence_band_of_its_spin_eV": 0.17, "distance_to_the_valence_top_of_the_other_spin_eV": 0.1}, "structure": {"cell": {"a": 6.891, "c": 7.815}, "sites": [["Tl", "2a", 0, 0, 0], ["Cu", "2b", 0, 0, 0.5], ["Co", "2c", 0, 0.5, 0.25], ["Cl", "8g", 0.1667, 0.2362, 0.3535]], "relaxed_in": "r²SCAN+U+rVV10 (U = 2.3 eV on Co)", "starting_structure": "a calculated one from the Alexandria database"}, "ground_state": {"method": "r²SCAN+U+rVV10", "program": "dft", "energy_above_hull_meV_per_atom": 77, "magnetic_order": "ferromagnetic"}, "notes_on_the_results": {"notes": ["The gap of these bands, 1.40 eV, is well under HSE06's, 2.91, but HSE06 can overstate the gaps of such compounds, so either may be the nearer."], "on_the_method": {"known_error": "We have no test on magnets or on bands as narrow as its electrons' and holes', whose masses depend strongly on the functional and the U, and whose real carriers often hop as small polarons."}}, "run_times": {"this_property": ["r²SCAN+U+rVV10 single point with band energies, 4 runs (7 atoms, 192 k-points, spin-polarised): from 19 s (bands at 46 k-points) to 81 s (bands at 320 k-points) on 16 vCPUs (Intel Xeon), summing to 3.3 min.", "r²SCAN+U+rVV10 single point with band energies (7 atoms, 192 k-points, bands at 1 k-point, spin-polarised): 24 s on 4 vCPUs (Intel Xeon).", "BoltzTraP2, band interpolation and Boltzmann transport (7 atoms, 9 bands, 244 irreducible k-points): 6 s on 4 vCPUs (AMD EPYC).", "Together these used 54 vCPU-minutes."]}}